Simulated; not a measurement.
{"property": "core-level binding energies and their shifts (XPS)", "surface": "bare Cu(111)", "species": "What this step leaves on the surface.", "step": "Dissociative adsorption, on bare Cu(111): Ni(CO)₄ dissociates at its bond to CO", "equation": "Ni(CO)₄ → Ni(CO)₃* + CO*", "notation": "A star marks what is bound to the surface. CO is carbonyl.", "molecules": ["Ni(CO)₄, tetracarbonylnickel"], "structure_from": "r²SCAN+rVV10 in our DFT code relaxed it, after a search with a learned potential. In that functional the step's energy is -1.73 eV, where a negative one is downhill. That doesn't show that the step occurs, and the product may have lower forms.", "series": ["Core levels after a step on several surfaces: Ni(CO)₄ dissociates at its bond to CO, changing the surface"], "slab": "The slab was cut from the bulk crystal, with 4 atomic layers. The lowest 2 are held at the bulk's places. Here its cell has 64 Cu, Ni, 4 C and 4 O in all, on 0.88 nm², which makes 1.14 of the added species per nm².", "definition": "A binding energy is the energy that takes one electron out of that atom's core shell, with the other electrons relaxed and the nuclei held, as in the main line of an X-ray photoelectron spectrum (XPS). It counts from the Fermi level. For a shift from a gas, the clean face's work function is added. A shift is this line less the other, so that a positive one is a higher binding energy. Its initial-state part is the change in the depth of the shell's Kohn–Sham level without a hole, and its final-state part is the rest, which is negative where the hole is better screened. Satellites, multiplets and vibrations are left out.", "method": "Plane-wave PAW DFT in VASP 6.6.1, in r²SCAN, RPBE and PBEsol, all on that one structure, with a cutoff of 450 eV, real-space projectors, Gaussian smearing of 0.15 eV, a shifted 4×4 mesh, and the Coulomb kernel cut off across the vacuum. The PAW files are Cu, Ni, C and O. Each energy is the difference of two self-consistent total energies, with and without the hole (ΔSCF). The hole is spherical and has no spin, and the rest of the core is frozen. The runs have no spin. The electron goes to the Fermi level. Our own classical correction, for a charge and its mirror image with the calculated dipole, takes out the repulsion of the hole's periodic images. Charges are Bader's, from critic2, and count the hole's own. They're only a rough guide to a shift, since a hole makes its atom's basin swell, and the border between two atoms of one element moves easily. So a species' gain of Bader electrons overstates what the hole draws from the slab, most of all where its atom is bonded to the surface. A bond here is a distance within about 0.4 Å of the sum of two covalent radii.", "scale": "The calculation gives only differences, so each functional is made to match one measured line of each element, which no shift depends on: Ni 2p3/2 at 852.8 eV from the Fermi level in NiAl (as given by Hsu et al., 1988); C 1s at 290.84 eV in CH4 gas (as given by Wang and Chong, 2025); O 1s at 539.9 eV in H2O gas (as given by Ozaki et al., 2016); Cu 2p3/2 at 932.7 eV from the Fermi level in copper (as given by the X-Ray Data Booklet).", "known_errors": "Our lab check was on faces of metals, clean and with atoms or small molecules. r²SCAN missed 19 measured shifts of the substrate's own top atoms by 0.07 eV on average, or 20% of their mean size (RPBE by 0.06 eV and PBEsol by 0.06 eV), and by 0.1 at most, and had the right sign in 15 of the 15 of 0.2 eV or more. It missed 34 binding energies by 0.20 eV on average, or 0.05% (RPBE by 0.26 eV and PBEsol by 0.27 eV), and by 0.7 at most. In a change of those from one species or surface to another it missed by 0.29 eV, or 23% of the changes' mean size. That met our own marks. It had no case like this one, with such a species on this sort of substrate, so these values' errors may be larger. A transition metal's own line in a compound is less sure: r²SCAN missed 6 measured shifts of Ti, Cr, Fe and Co between gases by 0.45 eV on average, or 18% (HSE06 by 0.30 eV). The scale of Ni is set in a metallic crystal, and carries over to other materials less well. On such scales r²SCAN's binding energies of gases were off from measurements by -0.1 to +0.1 eV for Sn, -1.2 to -0.3 eV for Ti, -1.1 to -0.3 eV for Cr, +0.3 to +0.4 eV for Fe and +0.2 to +0.9 eV for Co (at most 0.3%), and no other element was tested. A distance between such a line and another element's has that error too, and shifts between like compounds should be surer. On the molecules by which we chose the PAW files, r²SCAN's shifts differed on average from those of all-electron PySCF, whose whole core relaxes, by 0.08 eV for Ni (8%; 3 molecules; 0.23 eV in the final-state part alone), 0.05 eV for C (1%; 10 molecules; 0.03 eV in the final-state part alone), 0.03 eV for O (2%; 8 molecules; 0.05 eV in the final-state part alone) and 0.09 eV for Cu (16%; 3 molecules; 0.10 eV in the final-state part alone). In tests on Al, Cu or Ru, a line moved by 0.02 eV on average and 0.07 at most with the holes twice as far apart, at the same coverage (6 holes, in PBEsol); by 0.01 eV on average and 0.02 at most with a finer k-mesh (6 holes, in PBEsol); by 0.04 eV on average and 0.14 at most with a cutoff of 600 eV and exact projectors (6 holes, in r²SCAN). At the top of a tall species the holes' distance moved one by 0.11 eV. No thicker slab of a metal was tested. No shift of a surface species from a free molecule was checked against measurements, and such a one also has the error of the face's vacuum level. The lines are for this coverage, and include the field of the species in the other cells. In three PBEsol tests outside metals, a quarter of the coverage moved a line by 0.14 to 0.37 eV, or 14 to 27% of the species' change to the vacuum level. A line also depends on its structure: bonds 0.02 Å shorter moved one molecule's Hf 4f by 0.22 eV.", "substrate": {"about": "Its own lines are of a hole in a supercell of 64 atoms of the bulk crystal, at the slab's calculated lattice. The scales' crystals have lattices of their own, so even a pure metal's line can differ a little from the one that sets its scale.", "binding_energy_eV": {"Cu 2p3/2": {"r²SCAN": 932.8, "RPBE": 932.81, "PBEsol": 932.81}}, "clean_face's_work_function_eV": {"r²SCAN": 4.85, "RPBE": 4.61, "PBEsol": 4.92}, "work_function_with_the_species_in_r²SCAN_eV": 5.21}, "lines": [{"line": "Ni 2p3/2", "atom": "Ni1", "which_is": "Ni in C3NiO3, bonded to 3 C, and to 3 Cu of the surface", "atoms_like_it_with_itself": 1, "bond_lengths_ang": {"C": [1.78, 1.78, 1.78], "surface Cu": [2.47, 2.48, 2.48]}, "height_over_the_clean_face's_outermost_heavy_atom_ang": 2.0, "binding_energy_eV": {"r²SCAN": 854.17, "RPBE": 854.15, "PBEsol": 854.11}, "shifts": [{"from": "free Ni(CO)4's Ni bonded to 4 C", "eV": {"r²SCAN": -2.8, "RPBE": -2.88, "PBEsol": -2.74}, "initial-state_part_in_r²SCAN_eV": -0.3, "final-state_part_in_r²SCAN_eV": -2.5}], "in_r²SCAN": {"bader_charge_without_and_with_the_hole_e": [0.36, 0.46], "species'_gain_of_bader_electrons_with_the_hole": 0.73, "correction_for_the_hole's_images_already_included_eV": -0.01}}, {"line": "C 1s", "atom": "C2", "which_is": "C in CO, bonded to O, and to 3 Cu of the surface", "atoms_like_it_with_itself": 1, "bond_lengths_ang": {"O": [1.16], "surface Cu": [2.02, 2.03, 2.03]}, "height_over_the_clean_face's_outermost_heavy_atom_ang": 1.5, "binding_energy_eV": {"r²SCAN": 285.62, "RPBE": 285.52, "PBEsol": 285.75}, "shifts": [{"from": "free Ni(CO)4's C bonded to O and Ni", "eV": {"r²SCAN": -3.55, "RPBE": -3.54, "PBEsol": -3.34}, "initial-state_part_in_r²SCAN_eV": 0.16, "final-state_part_in_r²SCAN_eV": -3.71}], "in_r²SCAN": {"bader_charge_without_and_with_the_hole_e": [0.74, 0.02], "species'_gain_of_bader_electrons_with_the_hole": 1.17, "correction_for_the_hole's_images_already_included_eV": 0.0}}, {"line": "O 1s", "atom": "O3", "which_is": "O in CO, bonded to C", "atoms_like_it_with_itself": 1, "bond_lengths_ang": {"C": [1.16]}, "height_over_the_clean_face's_outermost_heavy_atom_ang": 2.6, "binding_energy_eV": {"r²SCAN": 531.32, "RPBE": 531.3, "PBEsol": 531.4}, "shifts": [{"from": "free Ni(CO)4's O bonded to C", "eV": {"r²SCAN": -4.12, "RPBE": -4.17, "PBEsol": -3.99}, "initial-state_part_in_r²SCAN_eV": -0.42, "final-state_part_in_r²SCAN_eV": -3.7}], "in_r²SCAN": {"bader_charge_without_and_with_the_hole_e": [-1.07, -0.72], "species'_gain_of_bader_electrons_with_the_hole": 1.01, "correction_for_the_hole's_images_already_included_eV": 0.0}}, {"line": "C 1s", "atom": "C4", "which_is": "C in C3NiO3, bonded to O and Ni", "atoms_like_it_with_itself": 3, "bond_lengths_ang": {"O": [1.15], "Ni": [1.78]}, "height_over_the_clean_face's_outermost_heavy_atom_ang": 2.6, "binding_energy_eV": {"r²SCAN": 286.1, "RPBE": 285.95, "PBEsol": 286.15}, "shifts": [{"from": "free Ni(CO)4's C bonded to O and Ni", "eV": {"r²SCAN": -3.06, "RPBE": -3.11, "PBEsol": -2.94}, "initial-state_part_in_r²SCAN_eV": -0.06, "final-state_part_in_r²SCAN_eV": -3.0}], "in_r²SCAN": {"bader_charge_without_and_with_the_hole_e": [0.94, 0.31], "species'_gain_of_bader_electrons_with_the_hole": 0.89, "correction_for_the_hole's_images_already_included_eV": -0.01}}, {"line": "O 1s", "atom": "O5", "which_is": "O in C3NiO3, bonded to C", "atoms_like_it_with_itself": 3, "bond_lengths_ang": {"C": [1.14]}, "height_over_the_clean_face's_outermost_heavy_atom_ang": 3.2, "binding_energy_eV": {"r²SCAN": 532.43, "RPBE": 532.38, "PBEsol": 532.46}, "shifts": [{"from": "free Ni(CO)4's O bonded to C", "eV": {"r²SCAN": -3.0, "RPBE": -3.08, "PBEsol": -2.93}, "initial-state_part_in_r²SCAN_eV": -0.29, "final-state_part_in_r²SCAN_eV": -2.71}], "in_r²SCAN": {"bader_charge_without_and_with_the_hole_e": [-1.14, -0.73], "species'_gain_of_bader_electrons_with_the_hole": 0.84, "correction_for_the_hole's_images_already_included_eV": -0.02}}, {"line": "Cu 2p3/2", "atom": "Cu6", "which_is": "surface Cu bonded to 9 Cu, and to C of the species", "atoms_like_it_with_itself": 3, "bond_lengths_ang": {"Cu": "2.49 to 2.55", "species C": [2.03]}, "height_over_the_clean_face's_outermost_heavy_atom_ang": 0.0, "binding_energy_eV": {"r²SCAN": 933.02, "RPBE": 933.01, "PBEsol": 933.02}, "shifts": [{"from": "the substrate's own line", "eV": {"r²SCAN": 0.21, "RPBE": 0.2, "PBEsol": 0.21}, "initial-state_part_in_r²SCAN_eV": 0.25, "final-state_part_in_r²SCAN_eV": -0.04}], "in_r²SCAN": {"bader_charge_without_and_with_the_hole_e": [0.1, 0.57], "correction_for_the_hole's_images_already_included_eV": 0.0}}, {"line": "Cu 2p3/2", "atom": "Cu7", "which_is": "surface Cu bonded to 9 Cu, and to Ni of the species", "atoms_like_it_with_itself": 3, "bond_lengths_ang": {"Cu": "2.50 to 2.58", "species Ni": [2.48]}, "height_over_the_clean_face's_outermost_heavy_atom_ang": 0.0, "binding_energy_eV": {"r²SCAN": 932.63, "RPBE": 932.64, "PBEsol": 932.63}, "shifts": [{"from": "the substrate's own line", "eV": {"r²SCAN": -0.17, "RPBE": -0.17, "PBEsol": -0.18}, "initial-state_part_in_r²SCAN_eV": -0.19, "final-state_part_in_r²SCAN_eV": 0.02}], "in_r²SCAN": {"bader_charge_without_and_with_the_hole_e": [0.01, 0.51], "correction_for_the_hole's_images_already_included_eV": 0.0}}], "agreement_of_the_functionals": {"shifts_whose_sign_they_agree_on": 7, "shifts_whose_sign_they_disagree_on": 0, "their_mean_span": "0.13 eV, or 5% of the shifts' mean size"}, "clean_face's_top_atoms'_binding_energies_in_r²SCAN_eV": ["Cu bonded to 9 Cu, 0.0 Å deep: 932.48", "Cu bonded to 12 Cu, 2.0 Å deep: 932.77"], "structure": {"about": "In Å, with z along the outward normal. The atoms with lines are numbered, and the rest of the species and the slab's nearest atoms follow.", "cell_ang": [[10.07, 0.0, 0.0], [-5.035, 8.721, 0.0], [0.0, 0.0, 20.0]], "atoms": ["Ni1 0.00 0.00 0.00", "C2 -5.01 -1.47 -0.57", "O3 -5.01 -1.44 0.60", "C4 0.04 1.68 0.59", "O5 -2.18 -1.50 1.21", "Cu6 -3.75 -0.73 -1.98", "Cu7 0.03 1.48 -1.99", "O 0.06 2.69 1.12", "C -1.40 -0.91 0.63", "C 1.43 -0.93 0.53", "O 2.21 -1.53 1.11", "Cu -5.00 -2.93 -1.96", "Cu -6.26 -0.73 -1.98", "Cu -1.26 -0.76 -1.99", "Cu 1.32 -0.76 -1.97", "Cu -1.24 3.63 -2.04", "Cu 1.30 3.63 -2.04", "Cu -1.22 2.16 -4.06", "Cu -2.49 -0.03 -4.04", "Cu 1.28 2.16 -4.06", "Cu -2.49 1.44 -2.02", "Cu 2.55 1.45 -2.02", "Cu 0.04 -0.01 -4.03", "Cu -5.00 1.46 -2.04", "Cu -3.74 -2.19 -4.06", "Cu -5.00 -0.01 -4.07", "Cu -2.48 -2.95 -2.05", "Cu -2.50 5.78 -2.05", "Cu 0.03 -2.93 -2.03", "Cu 0.03 4.36 -4.04", "Cu -3.73 2.16 -4.06", "Cu -1.22 6.53 -4.06", "Cu -1.22 -2.19 -4.06", "Cu 2.56 -0.03 -4.04"]}, "run_times": ["the ground state of a slab in VASP, in PBEsol and then RPBE and then r²SCAN (73 atoms): 2,081 s on 16 vCPUs (AMD EPYC).", "a core hole of a slab in VASP, in PBEsol and then RPBE and then r²SCAN, 7 runs (73 atoms): 1,325 to 2,399 s each on 16 vCPUs (AMD EPYC, Intel Xeon)."]}